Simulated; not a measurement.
{"formula": "Fe3Sn", "space_group": "P6_3/mmc", "property": "magnetocrystalline anisotropy and orbital moments", "method": {"name": "r²SCAN with spin–orbit coupling, in the projected form, by second variation, summed by tetrahedra, without the spins' canting", "program": "dft", "known_error": "On 20 ferromagnetic metals in our tests, given their measured structures and orders, it had the measured easy direction for 16 and the anisotropy constant within a factor of two for 10, but another order can reverse its sign. r²SCAN has no unique form for spins that can tilt. On 60 random magnets with small cells, in the DFT code but with smearing, older PAW data and coarser k-meshes, the spin–orbit part in its multicollinear form, which we trust less, differed from the projected form's by a median of 21%, and had the other sign for 6."}, "notes": ["The anisotropy field is 2K/M, the magnetic hardness is √(K/μ₀M²), and the bound on the energy product is for a coercivity as large as that field.", "The anisotropy is for 0 K, and includes the dipolar energy. We haven't tested the orbital moments against measurements.", "The remaining notes are on the crystal's structure and ground state.", "r²SCAN puts the magnetic metals Cr, Fe and Co too low in energy beside many of their compounds, so one that has been made can seem unstable, most of all where that element is among its competing phases. r²SCAN puts grey tin, the reference for Sn, about 0.1 eV per atom too far below white tin, the metal (against the real difference in Mehl et al., arXiv:2010.07168). So a metal's formation energy can be about 0.1 eV too high for each Sn atom, as our fit to measured intermetallics also finds, with a wide scatter. That changes its energy above the hull only where elemental Sn is a competing phase.", "r²SCAN can give a metal moments that are too large, or that the real one lacks, and can choose the wrong order."], "structure": {"cell": {"a": 5.493, "c": 4.342}, "sites": [["Fe", "6h", 0.8495, 0.699, 0.25], ["Sn", "2c", "1/3", "2/3", 0.25]], "relaxed_in": "r²SCAN", "starting_structure": "a measured one from the Crystallography Open Database"}, "values": {"anisotropy_constant_MJ_per_m3": 1.25, "anisotropy_energy_meV_per_magnetic_atom": 0.15, "easy_axis": "c", "direction_is_clear_of_the_k_point_error": true, "anisotropy_field_T": 1.9, "magnetic_hardness_parameter": 0.76, "bound_on_the_energy_product_kJ_per_m3": 539, "spin_magnetisation_T": 1.65, "orbital_moments_μB": {"spins along c": {"Fe": 0.065}, "spins along a": {"Fe": 0.061}}}, "measured": ["The measured direction of the moments is along a, at 2 K, by magnetometry, on a single crystal, only weakly favoured over other directions in the basal plane (Prodan et al., arXiv:2302.13810, 2023).", "The measured magnetocrystalline anisotropy constant is −1.23 MJ/m³, at 2 K, by magnetometry, on a single crystal (Prodan et al., arXiv:2302.13810, 2023).", "A measured direction is that of the real order, which may not be the calculated one, and can change with temperature.", "Measured: magnetic anisotropy constant 1.8 MJ/m³ (magnitude only; easy-plane anisotropy, oriented powder, from anisotropy field).", "Measured: saturation magnetisation 1.48 T (300 K)."], "ground_state": {"method": "r²SCAN", "program": "dft", "energy_above_hull_meV_per_atom": 64, "magnetic_order": "ferromagnetic"}, "notes_on_the_results": {"notes": ["Spin–orbit coupling is added to the collinear state by second variation. In r²SCAN the spin moments within atomic spheres are Fe 2.79, Sn −0.10 μB.", "The easy axis is c. Spins at right angles to it, along a, cost 0.148 meV per magnetic atom more, so K = 1.25 MJ/m³, to within about 0.07 from the k-points and how they are summed.", "In meV per magnetic atom, the energy along a less that along c is made of +0.117 from spin–orbit coupling in second variation with smearing, +0.017 from removing the smearing and +0.015 from the dipolar fields between the atoms (without a sample's shape). Half the change in each element's spin–orbit energy is Fe +0.000, Sn +0.109. That splits what two elements cause together equally between them, and would add up to the first part if second order were exact.", "Orbital moments are means over a site's atoms, projected on orthogonalised (Löwdin) atomic orbitals, in second variation, and positive where parallel to the atom's spin.", "The dipolar part is summed over the spin density of the run without spin–orbit coupling. It leaves out each atom's field on itself, taking an atom to be all the points that lie nearest to it. With touching spheres as the atoms, it would be +0.014 meV per magnetic atom, in place of +0.015.", "In its projected form, r²SCAN sees the spin density only along the direction that is being tested, so a tilt of the spins away from that direction has no exchange field. Symmetry lets the spins cant when they lie along some of these directions. The projected form leaves out the energy of that canting, which can exceed the whole anisotropy, and reverse its sign.", "The finest k-mesh has 11,907 points. The directions' energies are summed on it by tetrahedra, which have no smearing but converge more slowly with the k-mesh. The density, the spin and orbital moments and the elements' shares have a Gaussian smearing of 0.1 eV. The PAW data and the cutoff, of 561 eV, are the defaults of the DFT code."]}, "run_times": {"this_property": ["r²SCAN single point (8 atoms, 441 k-points, spin-polarised): 14 s on 4 vCPUs (Intel Xeon).", "NumPy and SciPy, dipolar sum over the spin density: 4 s on 4 vCPUs (Intel Xeon).", "r²SCAN single point with force-theorem magnetic anisotropy, continued from the converged state, 2 runs (8 atoms, 441 k-points, spin-polarised): 2.0 min (3,528-point k-mesh for the non-self-consistent bands) and 4.4 min (11,907-point k-mesh for the non-self-consistent bands) on 4 vCPUs (Intel Xeon).", "Together these used 27 vCPU-minutes."]}}